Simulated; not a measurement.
{"formula": "CaAl2SiO4(OH)4", "space_group": "I4_1/a", "property": "relaxed structure and formation energy", "method": {"name": "r²SCAN", "program": "dft", "known_error": "On oxides and halides in our tests, it missed measured formation enthalpies by 0.07 eV per atom and volumes by 1% on average. Its competing phases and elements may have used one too. Put on one zero, their energies agreed within 0.13 meV per atom in nine of ten, but about one magnetic run in fifty ended in another state."}, "notes": ["The hull is built from a list of measured and predicted phases of these elements, in the same method. Most of those were relaxed by a learned potential and then loosely by DFT, which in a few left the potential's cell as it was.", "The formation energy leaves out zero-point energy, which matters with so much hydrogen.", "A label such as O1 counts that element's sites, in the structure's order.", "Our list of phases has no other structure of this formula, so none was compared.", "The gap in r²SCAN is typically 20 to 30% too narrow, by our tests."], "structure": {"origin_choice": 2, "cell": {"a": 4.941, "c": 23.204}, "sites": [["Ca", "4a", 0, 0.25, 0.125], ["Al", "8e", 0, 0.25, 0.2846], ["H", "16f", 0.1175, 0.0635, 0.4665], ["Si", "4b", 0, 0.25, 0.625], ["O", "16f", 0.1312, 0.4951, 0.6634], ["O", "16f", 0.1704, 0.061, 0.22]], "relaxed_in": "r²SCAN", "before_relaxation": {"source": "a measured one from the Crystallography Open Database", "space_group": "I4_1/a", "origin_choice": 2, "cell": {"a": 4.952, "c": 23.275}, "sites": [["Ca", "4a", 0, 0.25, 0.125], ["Al", "8e", 0, 0.25, 0.2847], ["H", "16f", 0.11, 0.03, 0.46], ["Si", "4b", 0, 0.25, 0.625], ["O", "16f", 0.131, 0.4967, 0.6631], ["O", "16f", 0.1719, 0.0609, 0.2203]]}}, "values": {"formation_energy_eV_per_atom": -2.474, "energy_above_hull_meV_per_atom": 4, "cohesive_energy_eV_per_atom": 5.35, "band_gap_eV": 5.56, "gap_is_direct": false, "least_direct_gap_eV": 5.6, "density_g_per_cm3": 2.98, "volume_Å3_per_atom": 8.85, "magnetic_order": "none", "dimensions_of_bonding": 3, "is_polar": false, "nearest_neighbours_Å": {"H–O": 0.96, "Si–O": 1.64, "Al–O": 1.86, "Ca–O": 2.39}, "neighbours": {"Ca": "8 O (4 at 2.39 and 4 at 2.54 Å) [distorted CaO₈ triangular dodecahedron]", "Al": "6 O (2 at 1.86, 2 at 1.88 and 2 at 1.96 Å) [AlO₆ octahedron, angles 80 to 99°]", "H": "1 O at 0.96 Å, facing 1 O at 2.35 Å (O–H···O 146°)", "Si": "4 O at 1.64 Å [SiO₄ tetrahedron, angles 107 to 114°]", "O1": "1 Si at 1.64 Å, 1 Al at 1.86 Å (Si–O–Al 136°) and 1 Ca at 2.39 Å", "O2": "1 H at 0.96 Å, 2 Al at 1.88 and 1.96 Å (Al–O–Al 100°) and 1 Ca at 2.54 Å"}, "shortest_distances_of_other_pairs_Å": {"Al–Al": 2.95, "Ca–Al": 3.24, "Al–Si": 3.24, "Ca–Si": 3.49}, "lowest_mixture_of_other_formulas": [{"formula": "CaAlSiO4(OH)", "space_group": "P2_12_12_1", "share_of_atoms": 0.562, "formation_energy_eV_per_atom": -2.943, "structure_is_from": "the Materials Project"}, {"formula": "Al(OH)3", "space_group": "P2_12_12_1", "share_of_atoms": 0.438, "formation_energy_eV_per_atom": -1.881, "structure_is_from": "the Materials Project"}], "energy_above_that_mixture_meV_per_atom": 4}, "measured": ["Measured at an unlisted temperature: a = 4.952 Å and c = 23.275 Å (Liebich et al., Zeitschrift für Kristallographie 150, 53, 1979; COD 9008282). The relaxed volume is 0.8% smaller. In the measured cell, the relaxed fractional coordinates put every atom but H within 0.02 Å of its measured place, and every H within 0.23 Å. A measured place of H is often rough, above all where it was found with X-rays, which hardly see H and put it too near the atom that it is bonded to.", "Measured: density 2.8 g/cm³ (chantalite, tetragonal).", "Measured: density 2.97 g/cm³ (chantalite, X-ray density from cell).", "Measured: volume 8.92 Å³/atom (diffraction)."], "notes_on_the_results": {"notes": ["DFT reaches this structure both by itself and after a learned potential has taken the relaxation's first steps. No distortion of lower symmetry was looked for, except any that an order of spins or orbitals brings, so the crystal may be unstable against one.", "Through its 8 O, Ca shares edges with 6 Al, and corners with 4 Si. Through its 6 O, Al shares edges with 3 Ca and 2 Al, and corners with 2 Si. Through its 4 O, Si shares corners with 4 Ca and 4 Al.", "The formation energy is relative to fcc Ca, fcc Al, H₂ molecules, diamond Si and O₂ molecules.", "The Al(OH)₃ in the mixture lies 4 meV per atom below a measured form, which is in space group P2_1/c (COD 1200016).", "The relaxed crystal is itself among the listed phases, one from the Materials Project, and the Materials Project or the COD lists a sample in its space group.", "No moments survive from a start with parallel spins.", "The band gap is indirect, from the zone-boundary point k = (0, 0, 1) to Γ. At their nearest, the two edges' k-points lie 0.27 Å⁻¹ apart. The least direct gap lies at Γ. Here k is in the reciprocal axes of the conventional cell."]}, "run_times": {"relaxation_and_ground_state": ["The learned potential PET-MAD, first guess at the structure, which DFT may not use (32 atoms): 8 s on 4 vCPUs (AMD EPYC).", "r²SCAN single point, 3 runs (32 atoms): from 7 s (128 k-points) to 8 s (49 k-points, spin-polarised) on 16 vCPUs (AMD EPYC), summing to 23 s.", "r²SCAN relaxation, 2 runs (32 atoms, 6 steps): 7 s (25 k-points) and 12 s (49 k-points) on 16 vCPUs (AMD EPYC).", "r²SCAN single point with band energies (32 atoms, 49 k-points, bands at 45 k-points): 10 s on 16 vCPUs (AMD EPYC).", "r²SCAN single point with band energies (32 atoms, 49 k-points, bands at 6 k-points): 12 s on 4 vCPUs (AMD EPYC).", "Together these used 15 vCPU-minutes."]}}